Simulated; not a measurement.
{"formula": "LiCuSn2Cl6", "space_group": "R3", "property": "band gap", "method": {"name": "HSE06, without phonons or spin–orbit coupling, but for the values that name the coupling", "program": "dft", "known_error": "In our tests on 80 compounds of Cu or Ag, HSE06 missed the measured gap by 0.35 eV on average, and was usually too narrow."}, "notes": ["The change that spin–orbit coupling makes to the gap is from HSE06 made self-consistent with it.", "If this is a halide perovskite, its gap with the coupling is far too narrow: in our tests by 0.5 eV with germanium, and in static cubic cells by 1.1 to 2.1 with tin and 1.5 with lead.", "Coordinates of k are in the reciprocal axes of the conventional cell.", "The remaining notes are on the crystal's structure and ground state.", "r²SCAN binds monovalent Cu in halides too weakly against divalent Cu and the metal, by 0.3 to 0.5 eV for each Cu atom in our tests against measurement. So it makes the real CuCl, CuBr and CuI unstable, and halides with less Cu too stable."], "values": {"band_gap_eV": 3.62, "gap_type": "indirect", "valence_top_at": "zone-boundary point k = (0, 0.5, 1)", "conduction_bottom_at": "zone-boundary point k = (0, 0, 1.5)", "least_direct_gap_eV": 3.67, "least_direct_gap_at": "zone-boundary point k = (0, 0, 1.5)", "band_gap_with_spin_orbit_eV": 3.55, "gap_type_with_spin_orbit": "direct, or nearly so", "least_direct_gap_with_spin_orbit_eV": 3.55}, "structure": {"cell": {"a": 6.948, "c": 17.495}, "sites": [["Li", "3a", 0, 0, 0], ["Cu", "3a", 0, 0, 0.4499], ["Sn", "3a", 0, 0, 0.2073], ["Sn", "3a", 0, 0, 0.6907], ["Cl", "9b", 0.0056, 0.5906, 0.2652], ["Cl", "9b", 0.0213, 0.4226, 0.7679]], "relaxed_in": "r²SCAN+rVV10", "starting_structure": "a calculated one from the Alexandria database"}, "ground_state": {"method": "r²SCAN+rVV10", "program": "dft", "energy_above_hull_meV_per_atom": 53, "band_gap_eV": 2.31, "band_gap_with_spin_orbit_eV": 2.2, "magnetic_order": "none"}, "run_times": {"this_property": ["HSE06 single point with band energies, 2 runs (10 atoms): 7 s (16 k-points, bands at 2 k-points) and 29 s (50 k-points, bands at 3 k-points) on 16 vCPUs.", "HSE06+SOC single point with band energies (10 atoms, 16 k-points, bands at 2 k-points): 3.3 min on 16 vCPUs (Intel Xeon).", "Together these used 63 vCPU-minutes."]}}